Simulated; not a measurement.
{"formula": "LaYS2F2", "space_group": "P4mm", "property": "Seebeck coefficient against doping and temperature", "of": {"carriers": "electrons"}, "method": {"name": "Boltzmann equation at a constant relaxation time, on r²SCAN's bands with spin–orbit coupling", "program": "The DFT code and BoltzTraP2 26.3.1", "known_error": "In our only tests with gaps over 1 eV in r²SCAN, on three oxides and TiCoSb, whose gaps reach 2.2 eV, it fell short of all 14 measured coefficients, typically by a third."}, "notes": ["BoltzTraP2 interpolated the bands from 155 k-points that symmetry leaves distinct, and misses further points near the edges by about 2 meV.", "Each mass is that of one parabolic band with as many electrons and the same conductivity or Seebeck coefficient.", "The values without an axis are for grains of all orientations side by side.", "While one sign of carrier conducts, the coefficient depends on how the relaxation time changes with energy, and not on its length. The second set of values has scattering in proportion to the density of states, which in doped crystals missed measurements by more, nearly always falling short, and sometimes had the wrong sign.", "The highest power factor is sought among the dopings of 10¹⁷ to 10²¹ per cm³ that give the coefficient the carriers' own sign, and leave the Fermi level within 0.5 eV of the gap.", "Doping only moves the Fermi level in the static crystal's bands, which is crude at 10²¹ per cm³. Phonon drag and polarons are left out, and whether the crystal can be so doped or so heated isn't calculated.", "The remaining notes are on the crystal's structure and ground state.", "The gap in r²SCAN is typically 20 to 30% too narrow, by our tests."], "caution": "Some of these results are doubtful; see the notes after them.", "structure": {"cell": {"a": 3.919, "c": 6.918}, "sites": [["La", "1a", 0, 0, 0], ["Y", "1b", 0.5, 0.5, 0.4581], ["S", "1a", 0, 0, 0.5713], ["S", "1b", 0.5, 0.5, 0.8659], ["F", "2c", 0.5, 0, 0.2359]], "relaxed_in": "r²SCAN", "starting_structure": "a calculated one from the Open Quantum Materials Database"}, "values": {"net_doping_per_cm3": [1e+18, 1e+19, 1e+20, 1e+21], "seebeck_coefficient_microvolt_per_K": {"300 K": [-406, -215, -70, null], "600 K": [-496, -301, -126, null], "900 K": [-550, -353, -168, null]}, "seebeck_coefficient_with_scattering_by_density_of_states_microvolt_per_K": {"300 K": [-357, -172, -45, null], "600 K": [-447, -253, -88, null], "900 K": [-498, -302, -123, null]}, "seebeck_coefficient_by_axis_microvolt_per_K": {"a": {"300 K": [-406, -215, -70, null], "600 K": [-497, -301, -127, null], "900 K": [-551, -354, -170, null]}, "c": {"300 K": [-406, -215, -69, null], "600 K": [-494, -298, -122, null], "900 K": [-543, -345, -158, null]}}, "conductivity_over_relaxation_time_1e18_per_ohm_m_s": {"300 K": [0.061, 0.61, 5.9, null], "600 K": [0.06, 0.6, 5.8, null], "900 K": [0.058, 0.58, 5.6, null]}, "conductivity_over_relaxation_time_by_axis_1e18_per_ohm_m_s": {"a": {"300 K": [0.079, 0.79, 7.6, null], "600 K": [0.077, 0.77, 7.5, null], "900 K": [0.075, 0.75, 7.3, null]}, "c": {"300 K": [0.026, 0.26, 2.5, null], "600 K": [0.025, 0.25, 2.4, null], "900 K": [0.024, 0.24, 2.3, null]}}, "undoped_seebeck_coefficient_microvolt_per_K": {"900 K": -549}, "undoped_seebeck_coefficient_with_scattering_by_density_of_states_microvolt_per_K": {"900 K": -972}, "undoped_seebeck_coefficient_by_axis_microvolt_per_K": {"a": {"900 K": -581}, "c": {"900 K": -377}}, "undoped_conductivity_over_relaxation_time_1e18_per_ohm_m_s": {"900 K": 0.00017}, "undoped_conductivity_over_relaxation_time_by_axis_1e18_per_ohm_m_s": {"a": {"900 K": 0.00021}, "c": {"900 K": 7.8e-05}}, "undoped_carriers_of_each_sign_per_cm3": {"900 K": 2300000000000000.0}, "fermi_level_above_the_conduction_band_bottom_eV": {"300 K": [-0.06, 0.01, 0.15, null], "600 K": [-0.17, -0.04, 0.13, null], "900 K": [-0.3, -0.12, 0.11, null]}, "conductivity_mass_in_electron_masses": {"300 K": [0.46, 0.46, 0.48, null], "600 K": [0.47, 0.47, 0.49, null], "900 K": [0.49, 0.49, 0.5, null]}, "seebeck_mass_in_electron_masses": {"300 K": [0.51, 0.51, 0.51, null], "600 K": [0.51, 0.51, 0.52, null], "900 K": [0.52, 0.52, 0.52, null]}, "highest_power_factor_over_relaxation_time_1e10_W_per_m_K2_s": {"300 K": 3.3, "600 K": 9.2, "900 K": 16}, "doping_at_that_power_factor_per_cm3": {"300 K": 3e+19, "600 K": 9e+19, "900 K": 2e+20}, "seebeck_coefficient_at_that_power_factor_microvolt_per_K": {"300 K": -132, "600 K": -133, "900 K": -139}, "gap_of_these_bands_eV": 1.73}, "ground_state": {"method": "r²SCAN", "program": "dft", "energy_above_hull_meV_per_atom": 32, "magnetic_order": "none"}, "notes_on_the_results": {"notes": ["The bands have a gap of 1.73 eV, against a gap of 1.78 eV without spin–orbit coupling. r²SCAN puts empty f bands too low and filled ones too high, so these results would be unreliable if the narrow f bands of La lay near a band edge, which this calculation doesn't tell.", "Within 0.3 eV of their bottom, the conduction bands have minima at Γ (one valley).", "The undoped values hang on the gap, and the coefficient above all on the assumption that electrons and holes have the same relaxation time. At 900 K they hold only for a perfect crystal, since a real one's defects can outnumber so few carriers. At 900 K the coefficient can be tens of μV/K off, since the sums count no state over 18 kT from the Fermi level. At 300 and 600 K the gap is too wide for the sums to give them.", "A null Seebeck coefficient at one doping is where the Fermi level would lie over 0.5 eV beyond the gap, which wasn't calculated."]}, "run_times": {"this_property": ["r²SCAN+SOC single point with band energies, 2 runs (6 atoms, 96 k-points): 8 s (bands at 50 k-points) and 13 s (bands at 86 k-points) on 16 vCPUs (Intel Xeon).", "r²SCAN+SOC single point with band energies (6 atoms, 96 k-points, bands at 43 k-points): 30 s on 4 vCPUs (Intel Xeon).", "BoltzTraP2, band interpolation and Boltzmann transport (6 atoms, 10 bands, 155 irreducible k-points): 7 s on 4 vCPUs (AMD EPYC).", "BoltzTraP2, band interpolation and search for valleys (6 atoms, 10 bands, 155 irreducible k-points): 4 s on 4 vCPUs (AMD EPYC).", "Together these used 8.3 vCPU-minutes."]}}